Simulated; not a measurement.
{"formula": "InGeTaS5", "space_group": "P-1", "property": "relaxed structure and formation energy", "method": {"name": "r²SCAN", "program": "dft", "known_error": "On layered and molecular crystals in our tests, it missed measured formation enthalpies by 0.09 eV per atom on average, and without dispersion forces made volumes 4% too large. Its competing phases and elements may have used any of our builds. Put on one zero, their energies agreed within 0.13 meV per atom in nine of ten, but about one magnetic run in fifty ended in another state."}, "notes": ["The values with spin–orbit coupling rest on a further run, with no atom moved. All the others leave it out.", "The hull is built from a list of measured and predicted phases of these elements, in the same method. Most of those were relaxed by a learned potential and then loosely by DFT, which in a few left the potential's cell as it was.", "In our tests the cohesive energies of 22 transition metals missed by 0.4 eV per atom on average, and a compound carries its elements' errors in proportion.", "A label such as S1 counts that element's sites, in the structure's order.", "Our list of phases has no other structure of this formula, so none was compared."], "caution": "Some of these results are doubtful; see the notes after them.", "values": {"formation_energy_eV_per_atom": -0.706, "energy_above_hull_meV_per_atom": 97, "cohesive_energy_eV_per_atom": 4.33, "band_gap_eV": 0.44, "gap_is_direct": false, "least_direct_gap_eV": 0.65, "density_g_per_cm3": 4.45, "volume_Å3_per_atom": 24.67, "magnetic_order": "none", "formation_energy_with_spin_orbit_eV_per_atom": -0.703, "band_gap_with_spin_orbit_eV": 0.45, "least_direct_gap_with_spin_orbit_eV": 0.65, "dimensions_of_bonding": 2, "is_polar": false, "nearest_neighbours_Å": {"Ge–S": 2.21, "Ta–S": 2.32, "In–S": 2.83}, "neighbours": {"In": "3 S (1 at 2.83, 1 at 2.95 and 1 at 2.99 Å) and 1 In at 3.62 Å [InS₃, with angles of 68 and 76°]", "Ge": "4 S (2 at 2.21 and 2 at 2.25 Å) [GeS₄ tetrahedron, angles 97 to 114°]", "Ta": "6 S at 2.32 to 2.58 Å [TaS₆ octahedron, uneven bonds, angles 81 to 98°]", "S1": "2 Ge at 2.25 Å (83° apart)", "S2": "2 Ta at 2.32 and 2.50 Å (91° apart)", "S3": "2 Ta at 2.38 and 2.58 Å (93° apart) and 1 In at 2.83 Å", "S4 and S5": "1 Ge at 2.21 Å, 1 Ta at 2.50 to 2.51 Å (Ge–S–Ta 106 to 109°) and 1 In at 2.95 to 2.99 Å"}, "shortest_distances_of_other_pairs_Å": {"Ge–Ge": 2.99, "Ta–Ta": 3.43, "Ge–Ta": 3.76, "In–Ge": 3.87, "In–Ta": 3.88}, "lowest_mixture_of_other_formulas": [{"formula": "In2S3", "space_group": "I4_1/amd", "share_of_atoms": 0.312, "formation_energy_eV_per_atom": -0.767, "structure_is_from": "the Materials Project"}, {"formula": "GeTa3S6", "space_group": "P6_3/mcm", "share_of_atoms": 0.312, "formation_energy_eV_per_atom": -1.08, "structure_is_by_analogy": true}, {"formula": "GeS2", "space_group": "P2_1/c", "share_of_atoms": 0.281, "formation_energy_eV_per_atom": -0.402, "structure_is_from": "the Materials Project"}, {"formula": "TaS2", "space_group": "P6_3/mmc", "share_of_atoms": 0.094, "formation_energy_eV_per_atom": -1.2, "structure_is_from": "the Materials Project"}], "energy_above_that_mixture_meV_per_atom": 97}, "structure": {"cell": {"a": 6.913, "b": 6.981, "c": 8.851, "alpha": 79.92, "beta": 73.06, "gamma": 76.56}, "sites": [["In", "2i", -0.0186, 0.4563, 0.2108], ["Ge", "2i", 0.2065, 0.9798, 0.8817], ["Ta", "2i", 0.4765, 0.7614, 0.4977], ["S", "2i", 0.1146, 0.9399, 0.1496], ["S", "2i", 0.2485, 0.0635, 0.4978], ["S", "2i", 0.2588, 0.5596, 0.4692], ["S", "2i", 0.3797, 0.2238, 0.7979], ["S", "2i", 0.3863, 0.6973, 0.7942]], "relaxed_in": "r²SCAN", "before_relaxation": {"source": "a calculated one from the Open Quantum Materials Database", "space_group": "P-1", "cell": {"a": 6.904, "b": 6.973, "c": 8.902, "alpha": 79.16, "beta": 72.02, "gamma": 74.61}, "sites": [["In", "2i", 0.1261, 0.4089, 0.2151], ["Ge", "2i", 0.2116, 0.9794, 0.8793], ["Ta", "2i", 0.4747, 0.7603, 0.4923], ["S", "2i", 0.1167, 0.9367, 0.1499], ["S", "2i", 0.2427, 0.073, 0.5015], ["S", "2i", 0.2534, 0.5651, 0.4733], ["S", "2i", 0.3764, 0.2285, 0.7994], ["S", "2i", 0.3957, 0.6899, 0.7911]]}}, "notes_on_the_results": {"notes": ["DFT reaches this structure both by itself and after a learned potential has taken the relaxation's first steps. No distortion of lower symmetry was looked for, except any that an order of spins or orbitals brings, so the crystal may be unstable against one.", "With a gap as narrow as this crystal's, r²SCAN can put the wrong valley lowest, as it does in Ge.", "The crystal's relaxation moved far from the starting structure.", "Through its 3 S, In shares edges with 2 Ta, and corners with 2 Ge. Through its 4 S, Ge shares an edge with 1 Ge, and corners with 2 In and 2 Ta. Through its 6 S, Ta shares edges with 2 In and 2 Ta, and corners with 2 Ge.", "The strongest bonds, judged by their lengths, form layers, and the shortest contact between those is S–S at 3.56 Å.", "The formation energy is relative to tetragonal In, diamond Ge, bcc Ta and orthorhombic S₈.", "No moments survive from a start with parallel spins.", "The band gap is indirect, from a point near k = (0.54, 0.5, 0.37) to Γ. The least direct gap lies at Γ. Here k is in the reciprocal axes of the conventional cell.", "In r²SCAN, a gap as narrow as this crystal's is often half the real one, or less."]}, "run_times": {"relaxation_and_ground_state": ["The learned potential PET-MAD, first guess at the structure, which DFT may not use (16 atoms): 14 s on 4 vCPUs (AMD EPYC).", "r²SCAN single point, 4 runs (16 atoms): from 9 s (32 k-points, spin-polarised) to 17 s (144 k-points) on 16 vCPUs (AMD EPYC), summing to 51 s.", "r²SCAN single point (16 atoms, 40 k-points): 14 s on 4 vCPUs (AMD EPYC).", "r²SCAN relaxation, 4 runs (16 atoms): from 14 s (32 k-points, 6 steps) to 23 s (48 k-points, 9 steps) on 16 vCPUs (AMD EPYC), summing to 75 s.", "r²SCAN single point with band energies, 2 runs (16 atoms, 60 k-points): 11 s (bands at 30 k-points) and 26 s (bands at 195 k-points) on 16 vCPUs.", "r²SCAN+SOC single point with band energies (16 atoms, 40 k-points, bands at 15 k-points): 20 s on 16 vCPUs (AMD EPYC).", "Together these used 51 vCPU-minutes."]}}